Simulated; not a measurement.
{"formula": "K6Zn3F14", "space_group": "P3", "property": "magnetic ground state among collinear orders", "method": {"name": "r²SCAN", "program": "dft", "known_error": "On insulators without a U in our tests, it told rightly whether a magnet has a net moment or is an antiferromagnet in 124 of 135, missed measured ordered moments by 0.4 μB on average, and gave an order to 9 of 22 that really have none. Its competing phases and elements may have used any of our builds. Put on one zero, their energies agreed within 0.13 meV per atom in nine of ten, but about one magnetic run in fifty ended in another state."}, "notes": ["The moments are spins alone, and a site's is that within a sphere whose radius is about 0.4 of its atom's shortest bond.", "A label such as Zn1 counts that element's sites, in the structure's order."], "caution": "Some of these results are doubtful; see the notes after them.", "values": {"magnetic_order": "ferromagnetic", "kind_of_order_is_decided_in_this_method": false, "net_moment_μB_per_formula_unit": 2.0, "magnetisation_T": 0.058, "site_moments_μB": {"Zn1": 0.03, "Zn2": 0.05, "Zn3": 0.39, "F4": 0.03, "F5": 0.21, "F6": 0.21}, "list_of_orders": [{"order": "parallel spins", "energy_meV_per_magnetic_atom": 0}, {"order": "spins opposed in all of the Zn3–Zn3 pairs at 5.43 Å and none at 9.27 Å", "energy_meV_per_magnetic_atom": 2.6}, {"order": "spins opposed in none of the Zn3–Zn3 pairs at 5.43 Å and 2/3 at 9.27 Å", "energy_meV_per_magnetic_atom": 3.4}, {"order": "spins opposed in all of the Zn3–Zn3 pairs at 5.43 Å and 2/3 at 9.27 Å", "energy_meV_per_magnetic_atom": 3.6}]}, "structure": {"cell": {"a": 9.272, "c": 5.434}, "sites": [["K", "3d", 0.0394, 0.4587, 0], ["K", "3d", 0.2809, 0.2143, 0.4782], ["Zn", "1a", 0, 0, 0.0326], ["Zn", "1b", "1/3", "2/3", 0.559], ["Zn", "1c", "2/3", "1/3", 0.6846], ["F", "1a", 0, 0, 0.6889], ["F", "1b", "1/3", "2/3", 0.214], ["F", "3d", 0.0496, 0.2058, 0.1771], ["F", "3d", 0.1885, 0.7319, 0.6993], ["F", "3d", 0.4756, 0.2695, 0.8836], ["F", "3d", 0.5355, 0.1413, 0.4896]], "relaxed_in": "r²SCAN", "starting_structure": "a calculated one from the Alexandria database"}, "ground_state": {"method": "r²SCAN", "program": "dft", "energy_above_hull_meV_per_atom": 76}, "notes_on_the_results": {"notes": ["By their coarse meshes of k-points, the list's energies can be several meV off.", "The magnetic order is undecided, since the lowest states are too close to rank with confidence. One of them has opposed spins and no net moment, and the values are for another.", "This is the lowest state found from seven collinear starts. The list's distances and energies, per magnetic atom, are from rougher runs with fewer k-points, on the structure relaxed from parallel spins. With the full k-points, and relaxed only where that promised a gain, the best other state lies 2.6 meV per magnetic atom higher. The list leaves out the state without moments, which lies at +488. The atoms that count as magnetic here are 1/3 of the Zn.", "The Zn ions lie on a symmetry axis and, by a rough count from the net moment, may have their d level partly filled. Uniform strains that split it led to no clearly lower state, but no run started from a Jahn–Teller distortion that alternates from ion to ion. So r²SCAN could have missed a gap that needs such a distortion, or an order of the orbitals or charges.", "In r²SCAN, a gap as narrow as this crystal's is often half the real one, or less."]}}